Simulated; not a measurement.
{"material": "amorphous SiO₂/largely crystalline HfO₂ with an oxide layer of 75% Gd and 25% V", "family": "dipole layers between amorphous silica and largely crystalline hafnia", "design": {"dopant": "V", "codopant": "Gd", "share": 75}, "added_cations_1e14_per_cm2": {"Gd": 5.44, "V": 1.81}, "method": "Learned potentials made this structure. NEP89 quenched the two films, and PET-MAD relaxed them, and then, with every mass set to 25 u, melted the middle of the stack at 5000 K, held it at 3200 K for 4.5 ps, cooled it to 1400 K in 9 ps and then to 100 K, and relaxed it. r²SCAN in VASP at 420 eV (PAW, Γ point, dipole correction) then relaxed it for up to 12 steps, towards 0.12 eV/Å. Atoms tagged 0 stayed where the potentials put them, and those tagged 2 moved as one body. A threshold shift is the vacuum step of a blank, which is the same stack with a layer of HfO₂, less this stack's. The learned potential is poor for open 4f shells, so it melted Y in place of Gd, and only the DFT relaxation tells the two apart. There Gd is trivalent, with its 4f electrons held in the core, so their levels are left out of the gap. Our DFT code has no PAW file of Eu, Gd or Yb with 4f in the core, so VASP calculated these cells. The undoped ones are our DFT code's.", "check_against_measurements": "This method missed its check: for six elements, differences between mean shifts were 0.32 V off, where 0.25 was allowed and predicting no change gives 0.44. That supports a large change's direction, and not its size. The other quantities are unchecked. Measured with Gd alone, in other stacks: about −0.35 V from a cap of unknown dose, though +0.11 V without the gate's silicon overlayer (Caraveo-Frescas et al., Applied Physics Letters, 2012). No measured shift was compared for V.", "limits": "There is no silicon channel, gate metal or fixed charge, and the layer was put at the interface by hand. The potentials have no explicit long-range electrostatics. PET-MAD's energies favour large dipoles more than r²SCAN's do, so it probably exaggerates differences between layers. The slab's free faces can set its gap. The melt's height is fixed by an assumed volume for each oxide, which the added thickness mostly repeats.", "note": "This is one small glass. Its step scatters from glass to glass by 0.6 to 1.2 V, depending on the layer, so only the mean of many is a prediction. A state's shares are of its weight inside VASP's PAW spheres, and another division would give other shares.", "zero_of_the_shifts": "The blank only adds HfO₂ to HfO₂, which should shift nothing, yet its vacuum step lies 0.26 ± 0.05 V from that of the stack with no layer, for an unknown cause. So the zero of these shifts is unsure by about that much, and those from the blank were mostly more negative than the measured ones.", "threshold_shift_of_all_cells_V": {"mean": -0.349, "standard_error": 0.066, "cells": 128, "mean_from_the_stack_with_no_layer": -0.084}, "r2SCAN": {"vacuum_step_hafnia_less_silica_eV": -1.022, "slab_gap_eV": 2.369, "highest_filled_state_shares": {"O": 0.95, "Si": 0.0, "Hf": 0.01, "Gd": 0.04, "V": 0.0}, "lowest_empty_state_shares": {"O": 0.16, "Si": 0.0, "Hf": 0.05, "Gd": 0.0, "V": 0.79}, "threshold_shift_V": -0.033, "largest_force_left_eV_per_angstrom": 0.167, "dopants": {"Gd": {"effective_coordination_number": 5.12, "oxygen_bond_angstrom": 2.291, "share_of_its_oxygens_on_Si": 0.48, "share_of_its_oxygens_on_Hf": 0.48}, "V": {"effective_coordination_number": 4.04, "oxygen_bond_angstrom": 1.742, "share_of_its_oxygens_on_Si": 0.12, "share_of_its_oxygens_on_Hf": 0.62}}, "Si_O_Si_bridges": 42, "oxygens_on_one_Si": 12, "O_O_bonds": 0}, "structure_from_the_learned_potentials": {"cell_angstrom": [10.5, 10.5, 29.0], "elements": "O Si O O O Si Si Si Si O O Si O O Si O O Si O O O Si O O O O O Si Si Si O O O O O Si O Si O Si O O O Si Si O O O Si Si O O Si O Si O O O O O O Si O O Si O O O O O O Si Hf O O Hf O Hf O Hf O O Hf O Hf O O O O O Hf Hf Hf O O Hf O O O Hf O Hf O Hf O O O O Hf Hf Hf Hf O Hf O O O Hf O O O O O Hf O Hf O O O O Hf O O O O Hf O O O O O Hf O O Gd Gd O Gd O O O O O O O O O Gd V V O O O O Gd Gd", "tags": "0001011010000111101011011110001101000101110000011001111010000110010101112222112111222211111122212211222211112211122221122121221111122111212222111111111111111111111111", "positions_angstrom": [[9.705, 2.914, 5.214], [5.353, 4.503, 6.625], [2.316, 9.972, 5.739], [6.948, 3.245, 10.329], [0.91, 6.389, 7.555], [9.446, 6.355, 12.23], [7.139, 10.02, 10.477], [0.956, 6.766, 5.956], [1.848, 6.974, 11.555], [6.154, 0.969, 7.82], [7.594, 1.298, 5.652], [10.492, 2.656, 8.364], [0.578, 3.699, 7.269], [7.843, 8.647, 10.022], [8.31, 2.409, 10.479], [1.61, 7.268, 9.981], [0.665, 10.309, 10.589], [9.18, 1.547, 5.991], [5.71, 9.979, 9.74], [6.654, 5.392, 6.246], [8.53, 2.884, 14.621], [3.126, 9.357, 13.158], [1.204, 1.643, 8.742], [10.464, 9.828, 13.8], [4.569, 9.242, 12.403], [8.096, 0.826, 10.123], [8.915, 4.963, 12.872], [7.882, 5.614, 7.251], [3.874, 9.891, 6.276], [2.011, 6.292, 8.74], [0.594, 6.124, 12.19], [6.511, 6.143, 10.011], [5.508, 2.968, 6.108], [3.006, 5.817, 11.741], [10.183, 0.298, 5.641], [0.75, 9.684, 6.204], [4.953, 0.424, 5.573], [7.796, 7.076, 9.621], [9.308, 1.839, 7.589], [3.224, 4.489, 10.701], [6.528, 3.964, 13.397], [4.801, 4.26, 10.628], [0.666, 5.363, 5.132], [6.073, 1.426, 6.255], [3.725, 6.947, 6.438], [9.153, 5.271, 6.406], [5.13, 4.514, 8.246], [2.322, 4.835, 9.379], [8.081, 3.613, 13.226], [10.303, 4.247, 5.948], [4.221, 5.457, 5.98], [9.717, 2.955, 9.779], [0.941, 0.125, 9.113], [9.194, 7.564, 13.274], [6.216, 4.553, 9.519], [3.804, 10.355, 7.84], [4.876, 1.33, 18.086], [2.442, 7.147, 5.502], [4.506, 8.368, 6.201], [0.769, 9.697, 7.838], [0.193, 8.203, 5.738], [5.903, 9.69, 13.258], [6.959, 10.142, 12.087], [7.91, 7.113, 7.902], [4.909, 0.551, 8.789], [0.753, 7.441, 14.954], [7.689, 4.542, 8.472], [4.225, 1.536, 9.84], [3.37, 6.848, 8.034], [2.144, 8.304, 12.363], [8.986, 6.534, 10.675], [10.047, 8.4, 14.468], [0.997, 6.528, 23.429], [0.988, 2.526, 21.861], [0.996, 5.052, 22.045], [4.495, 1.274, 23.442], [6.285, 1.216, 20.166], [6.231, 10.325, 18.658], [2.746, 5.378, 23.861], [2.717, 5.097, 18.685], [0.712, 2.728, 14.148], [2.837, 3.566, 20.226], [6.244, 3.938, 22.335], [6.246, 0.126, 23.868], [0.993, 1.271, 23.441], [7.992, 10.305, 22.047], [6.123, 6.48, 19.463], [2.461, 1.037, 19.36], [2.703, 6.348, 20.206], [8.078, 3.748, 18.211], [4.695, 2.55, 19.688], [4.797, 0.878, 15.966], [7.995, 6.527, 23.432], [4.491, 7.775, 21.854], [0.995, 10.306, 22.04], [6.444, 4.99, 18.127], [2.743, 2.568, 23.816], [7.99, 2.528, 21.856], [9.752, 3.697, 20.176], [0.956, 2.415, 19.8], [6.247, 7.817, 23.809], [7.994, 1.276, 23.44], [4.496, 10.302, 22.052], [2.745, 3.936, 22.34], [10.17, 1.532, 16.501], [7.819, 0.97, 18.157], [2.654, 8.906, 20.211], [4.289, 9.283, 18.428], [6.244, 9.189, 22.337], [9.744, 9.192, 22.326], [8.021, 7.539, 19.674], [5.173, 4.326, 14.885], [2.91, 0.315, 16.775], [4.495, 6.522, 23.436], [2.738, 7.82, 23.806], [9.737, 2.572, 23.818], [7.99, 7.777, 21.847], [9.822, 4.992, 18.405], [4.514, 4.132, 18.311], [9.746, 5.383, 23.859], [4.494, 5.051, 22.046], [3.358, 5.495, 15.039], [9.745, 7.823, 23.796], [4.356, 7.638, 19.707], [4.491, 2.524, 21.856], [2.743, 9.188, 22.332], [5.42, 2.756, 15.964], [8.194, 6.287, 17.951], [1.053, 6.341, 18.064], [9.776, 6.37, 19.93], [0.956, 7.672, 19.714], [9.746, 0.128, 23.857], [6.245, 5.376, 23.86], [9.746, 8.885, 20.019], [6.015, 9.983, 16.551], [8.058, 2.293, 19.675], [2.74, 0.126, 23.86], [6.192, 8.899, 20.215], [7.994, 5.055, 22.044], [0.997, 7.777, 21.843], [6.242, 2.569, 23.81], [9.743, 3.94, 22.34], [6.319, 3.735, 20.111], [1.11, 3.787, 18.358], [4.257, 1.889, 12.027], [0.505, 0.888, 12.628], [10.157, 4.328, 16.289], [2.108, 4.414, 13.573], [2.491, 3.29, 11.532], [9.932, 1.207, 19.503], [7.74, 8.858, 18.169], [6.449, 8.557, 14.214], [3.277, 8.993, 14.712], [3.745, 6.746, 17.909], [9.116, 8.736, 15.786], [6.135, 5.662, 16.224], [1.282, 9.181, 18.078], [7.109, 7.957, 16.129], [2.737, 10.165, 18.335], [10.053, 2.855, 15.498], [2.624, 0.403, 12.818], [8.639, 2.484, 12.108], [5.364, 0.605, 13.957], [3.862, 3.245, 13.742], [9.553, 10.197, 17.807], [2.59, 7.361, 15.985]]}, "structure_after_r2SCAN": {"cell_angstrom": [10.5, 10.5, 29.0], "elements": "O Si O O O Si Si Si Si O O Si O O Si O O Si O O O Si O O O O O Si Si Si O O O O O Si O Si O Si O O O Si Si O O O Si Si O O Si O Si O O O O O O Si O O Si O O O O O O Si Hf O O Hf O Hf O Hf O O Hf O Hf O O O O O Hf Hf Hf O O Hf O O O Hf O Hf O Hf O O O O Hf Hf Hf Hf O Hf O O O Hf O O O O O Hf O Hf O O O O Hf O O O O Hf O O O O O Hf O O Gd Gd O Gd O O O O O O O O O Gd V V O O O O Gd Gd", "tags": "0001011010000111101011011110001101000101110000011001111010000110010101112222112111222211111122212211222211112211122221122121221111122111212222111111111111111111111111", "positions_angstrom": [[9.705, 2.914, 5.214], [5.353, 4.503, 6.625], [2.316, 9.972, 5.739], [6.921, 3.194, 10.271], [0.91, 6.389, 7.555], [9.506, 6.32, 12.112], [7.226, 10.038, 10.342], [0.956, 6.766, 5.956], [1.9, 7.002, 11.502], [6.154, 0.969, 7.82], [7.594, 1.298, 5.652], [10.492, 2.656, 8.364], [0.578, 3.699, 7.269], [7.905, 8.648, 9.939], [8.321, 2.4, 10.396], [1.624, 7.3, 9.941], [0.758, 10.24, 10.557], [9.18, 1.547, 5.991], [5.753, 9.98, 9.696], [6.654, 5.392, 6.246], [8.581, 2.972, 14.53], [3.315, 9.377, 12.966], [1.204, 1.643, 8.742], [10.75, 9.753, 13.658], [4.742, 9.171, 12.21], [8.165, 0.838, 9.949], [8.891, 4.967, 12.751], [7.882, 5.614, 7.251], [3.874, 9.891, 6.276], [2.011, 6.292, 8.74], [0.648, 6.093, 12.068], [6.53, 6.142, 10.01], [5.508, 2.968, 6.108], [3.074, 5.866, 11.708], [10.183, 0.298, 5.641], [0.75, 9.684, 6.204], [4.953, 0.424, 5.573], [7.815, 7.074, 9.591], [9.308, 1.839, 7.589], [3.242, 4.514, 10.703], [6.507, 3.855, 13.179], [4.826, 4.27, 10.626], [0.666, 5.363, 5.132], [6.073, 1.426, 6.255], [3.725, 6.947, 6.438], [9.153, 5.271, 6.406], [5.13, 4.514, 8.246], [2.33, 4.842, 9.385], [8.094, 3.593, 13.096], [10.303, 4.247, 5.948], [4.221, 5.457, 5.98], [9.725, 3.012, 9.756], [1.012, 0.111, 9.095], [9.322, 7.546, 13.152], [6.221, 4.553, 9.513], [3.804, 10.355, 7.84], [5.124, 1.285, 17.819], [2.442, 7.147, 5.502], [4.506, 8.368, 6.201], [0.769, 9.697, 7.838], [0.193, 8.203, 5.738], [6.058, 9.674, 13.048], [7.134, 10.195, 11.944], [7.91, 7.113, 7.902], [4.909, 0.551, 8.789], [1.028, 7.272, 14.615], [7.689, 4.542, 8.472], [4.239, 1.562, 9.81], [3.37, 6.848, 8.034], [2.261, 8.346, 12.244], [9.032, 6.515, 10.575], [10.331, 8.307, 14.258], [1.376, 6.538, 23.023], [1.367, 2.536, 21.454], [1.375, 5.061, 21.639], [4.874, 1.284, 23.035], [6.659, 1.259, 19.798], [6.582, 10.346, 18.315], [3.125, 5.388, 23.455], [3.103, 5.089, 18.304], [0.755, 2.759, 13.894], [3.201, 3.574, 19.827], [6.623, 3.947, 21.929], [6.626, 0.136, 23.461], [1.372, 1.281, 23.034], [8.372, 10.315, 21.64], [6.516, 6.488, 19.134], [2.749, 1.012, 19.063], [3.067, 6.346, 19.826], [8.487, 3.74, 17.82], [5.065, 2.572, 19.33], [5.072, 0.894, 15.708], [8.374, 6.537, 23.025], [4.87, 7.785, 21.447], [1.374, 10.316, 21.633], [6.842, 4.979, 17.82], [3.122, 2.578, 23.409], [8.369, 2.537, 21.449], [10.134, 3.73, 19.79], [1.313, 2.434, 19.413], [6.626, 7.827, 23.402], [8.373, 1.286, 23.033], [4.875, 10.312, 21.646], [3.124, 3.946, 21.933], [10.431, 1.611, 16.268], [8.163, 0.972, 17.807], [3.034, 8.919, 19.821], [4.659, 9.251, 18.05], [6.623, 9.199, 21.93], [10.123, 9.202, 21.919], [8.388, 7.542, 19.311], [5.301, 4.312, 14.784], [3.191, 0.337, 16.477], [4.874, 6.532, 23.03], [3.117, 7.83, 23.4], [10.116, 2.582, 23.411], [8.369, 7.787, 21.44], [10.2, 5.009, 18.04], [4.896, 4.13, 17.953], [10.125, 5.392, 23.453], [4.873, 5.061, 21.64], [3.552, 5.496, 15.059], [10.124, 7.832, 23.39], [4.744, 7.627, 19.34], [4.87, 2.533, 21.45], [3.122, 9.198, 21.925], [5.758, 2.731, 15.752], [8.548, 6.271, 17.624], [1.449, 6.346, 17.699], [10.163, 6.396, 19.542], [1.337, 7.658, 19.345], [10.125, 0.138, 23.451], [6.624, 5.386, 23.453], [10.126, 8.896, 19.625], [6.339, 10.031, 16.241], [8.441, 2.298, 19.292], [3.119, 0.135, 23.454], [6.546, 8.917, 19.847], [8.373, 5.064, 21.638], [1.376, 7.786, 21.436], [6.621, 2.578, 23.404], [10.122, 3.949, 21.934], [6.713, 3.756, 19.71], [1.48, 3.796, 17.969], [4.512, 2.066, 11.982], [0.737, 0.886, 12.504], [10.509, 4.462, 15.928], [2.138, 4.541, 13.634], [2.561, 3.334, 11.569], [10.276, 1.241, 19.162], [8.061, 8.862, 17.847], [6.64, 8.539, 13.974], [3.5, 9.037, 14.52], [4.175, 6.727, 17.608], [9.475, 8.637, 15.613], [6.45, 5.624, 15.94], [1.686, 9.084, 17.691], [7.403, 7.893, 15.838], [3.101, 10.147, 18.038], [10.184, 2.927, 15.271], [2.855, 0.428, 12.648], [8.635, 2.455, 12.018], [5.529, 0.605, 13.723], [3.88, 3.229, 13.814], [9.909, 10.162, 17.477], [2.801, 7.456, 15.862]]}, "run_times": ["melt and quench of 2 cells with the learned potential PET-MAD, 64 runs (166 atoms): 2,123 to 7,068 s each on 4 vCPUs (AMD EPYC, Intel Xeon).", "r²SCAN relaxation in VASP, 128 runs (166 atoms): 1,186 to 7,533 s each on 16 vCPUs (AMD EPYC, Intel Xeon).", "HSE06 single point in VASP, 4 runs (166 atoms): 1,596 to 2,105 s each on 16 vCPUs (AMD EPYC)."]}